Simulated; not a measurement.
{"formula": "Ba2Pt3Ga5", "space_group": "Ibam", "property": "relaxed structure and formation energy", "method": {"name": "r²SCAN", "program": "our DFT code", "known_error": "On alloys and other crystals with few anions or none in our tests, it missed measured formation enthalpies by 0.05 eV per atom and volumes by 1.5% on average. Its competing phases and elements may have used any of our builds. Put on one zero, their energies agreed within 0.13 meV per atom in nine of ten, but about one magnetic run in fifty ended in another state."}, "notes": ["The values with spin–orbit coupling rest on a further run, with no atom moved. All the others leave it out. In our tests on six compounds, our DFT code and VASP differed by 0.01 eV per atom on average in the coupling's effect on the formation energy.", "The hull is built from a list of measured and predicted phases of these elements, in the same method. Most of those were relaxed by a learned potential and then loosely by DFT, which in a few left the potential's cell as it was.", "In our tests the cohesive energies of 22 transition metals missed by 0.4 eV per atom on average, and a compound carries its elements' errors in proportion.", "The states at the Fermi level are averaged over about 0.1 eV.", "A label such as Pt1 counts that element's sites, in the structure's order.", "The formation energy is relative to bcc Ba, fcc Pt and α-Ga.", "Our list of phases has no other structure of this formula, so none was compared."], "structure": {"cell": {"a": 10.747, "b": 12.844, "c": 6.112}, "sites": [["Ba", "8j", 0.2322, 0.3683, 0], ["Pt", "4a", 0, 0, 0.25], ["Pt", "8j", 0.1076, 0.6349, 0], ["Ga", "4b", 0.5, 0, 0.25], ["Ga", "8g", 0, 0.2256, 0.25], ["Ga", "8j", 0.1452, 0.1054, 0]], "relaxed_in": "r²SCAN", "before_relaxation": {"source": "a calculated one from the Alexandria database", "space_group": "Ibam", "cell": {"a": 10.796, "b": 12.931, "c": 6.21}, "sites": [["Ba", "8j", 0.2327, 0.3685, 0], ["Pt", "4a", 0, 0, 0.25], ["Pt", "8j", 0.1076, 0.6351, 0], ["Ga", "4b", 0.5, 0, 0.25], ["Ga", "8g", 0, 0.2257, 0.25], ["Ga", "8j", 0.1467, 0.1048, 0]]}}, "values": {"formation_energy_eV_per_atom": -0.788, "energy_above_hull_meV_per_atom": 30, "cohesive_energy_eV_per_atom": 4.32, "band_gap_eV": 0.0, "states_at_fermi_level_per_eV_per_atom": 0.4, "unenhanced_sommerfeld_coefficient_mJ_per_K2_per_mol_of_atoms": 0.94, "density_g_per_cm3": 9.51, "volume_Å3_per_atom": 21.09, "magnetic_order": "none", "formation_energy_with_spin_orbit_eV_per_atom": -0.77, "band_gap_with_spin_orbit_eV": 0.0, "states_at_fermi_level_with_spin_orbit_per_eV_per_atom": 0.38, "dimensions_of_bonding": 3, "is_polar": false, "nearest_neighbours_Å": {"Pt–Ga": 2.57, "Ba–Ga": 3.32}, "neighbours": {"Ba": "10 Ga at 3.32 to 3.50 Å and 7 Pt at 3.34 to 3.68 Å", "Pt1": "6 Ga (4 at 2.57 and 2 at 2.90 Å), 2 Pt at 3.06 Å and 4 Ba at 3.67 Å", "Pt2": "5 Ga (2 at 2.58, 2 at 2.62 and 1 at 2.68 Å) and 5 Ba at 3.34 to 3.68 Å", "Ga1": "4 Pt at 2.58 Å, 2 Ga at 3.06 Å and 4 Ba at 3.38 Å", "Ga2": "3 Pt (2 at 2.62 and 1 at 2.90 Å), 4 Ga (2 at 2.67 and 2 at 3.06 Å) and 4 Ba (2 at 3.45 and 2 at 3.47 Å)", "Ga3": "3 Pt (2 at 2.57 and 1 at 2.68 Å), 2 Ga at 2.67 Å and 4 Ba (1 at 3.32, 2 at 3.35 and 1 at 3.50 Å)"}, "lowest_mixture_of_other_formulas": [{"formula": "BaPt2Ga2", "space_group": "P2_1/c", "share_of_atoms": 0.75, "formation_energy_eV_per_atom": -0.92, "structure_is_from": "the Materials Project"}, {"formula": "BaGa4", "space_group": "I4/mmm", "share_of_atoms": 0.25, "formation_energy_eV_per_atom": -0.509, "structure_is_from": "the Materials Project"}], "energy_above_that_mixture_meV_per_atom": 30}, "notes_on_the_results": {"notes": ["DFT reaches this structure both by itself and after a learned potential has taken the relaxation's first steps. No distortion of lower symmetry was looked for, except any that an order of spins or orbitals brings, so the crystal may be unstable against one.", "No lower state came from starting with parallel spins."]}, "run_times": {"relaxation_and_ground_state": ["The learned potential PET-MAD, first guess at the structure, which DFT may not use (20 atoms): 19 s on 4 vCPUs (Intel Xeon).", "Our DFT code, r²SCAN single point, 3 runs (20 atoms): from 41 s to 56 s (both of those: 24 k-points, spin-polarised) on 4 vCPUs (Intel Xeon), summing to 2.4 min.", "Our DFT code, r²SCAN single point, 3 runs (20 atoms): from 17 s (256 k-points) to 26 s (96 k-points, spin-polarised, light settings) on 16 vCPUs, summing to 61 s.", "Our DFT code, r²SCAN relaxation, 3 runs (20 atoms): from 8 s (45 k-points, 4 steps) to 27 s (96 k-points, 9 steps) on 16 vCPUs (AMD EPYC), summing to 52 s.", "Our DFT code, r²SCAN single point with band energies (20 atoms, 135 k-points, bands at 116 k-points): 1.8 min on 16 vCPUs (Intel Xeon).", "Our DFT code, r²SCAN single point with density of states (20 atoms, 45 k-points, 360-point k-mesh for the density of states): 13 s on 16 vCPUs (AMD EPYC).", "Our DFT code, r²SCAN+SOC single point with density of states (20 atoms, 45 k-points, 360-point k-mesh for the density of states): 39 s on 16 vCPUs (AMD EPYC).", "Together these used 84 vCPU-minutes."]}}